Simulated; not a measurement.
{"formula": "CdSnGeAsP", "space_group": "P1", "property": "band gap", "method": {"name": "HSE06, without phonons or spin–orbit coupling, but for the values that name the coupling", "program": "dft"}, "notes": ["HSE06's band edges were sought on its k-mesh, at points where the ground state's bands lie at or near their edges, and where its own levels pointed to a narrower gap. So a place that symmetry doesn't fix is usually taken from those bands, and is only rough.", "The change that spin–orbit coupling makes to the gap is from HSE06 made self-consistent with it.", "In our tests on 16 gaps under 4 eV, HSE06 with the coupling was 0.2 eV narrower than measured on average, and it can be 1 eV narrower in an ionic crystal.", "Coordinates of k are in the reciprocal axes of the conventional cell."], "caution": "Some of these results are doubtful; see the notes after them.", "structure": {"cell": {"a": 3.906, "b": 5.083, "c": 6.591, "alpha": 112.64, "beta": 90.18, "gamma": 91.12}, "sites": [["Cd", "1a", 0, 0, 0], ["Sn", "1a", 0.7586, 0.5155, 0.3242], ["Ge", "1a", 0.2553, 0.2262, 0.7185], ["As", "1a", 0.2665, 0.8696, 0.3355], ["P", "1a", 0.7658, 0.5148, 0.7159]], "relaxed_in": "r²SCAN", "starting_structure": "a calculated one from the Alexandria database"}, "values": {"band_gap_eV": 0.06, "gap_type": "indirect", "valence_top_at": "Γ", "conduction_bottom_at": "near k = (−0.49, 0.13, 0.39)", "least_direct_gap_eV": 0.87, "least_direct_gap_at": "near k = (0, −0.4, 0.54)", "band_gap_with_spin_orbit_eV": 0.0}, "ground_state": {"method": "r²SCAN", "program": "dft", "energy_above_hull_meV_per_atom": 99, "band_gap_eV": 0.0, "band_gap_with_spin_orbit_eV": 0.0, "magnetic_order": "none"}, "notes_on_the_results": {"notes": ["With the coupling, any gap is under 0.05 eV.", "The remaining notes are on the crystal's structure and ground state.", "The ground state's bands, in r²SCAN, touch or overlap only slightly, and that functional can close a real gap."], "on_the_method": {"known_error": "In our tests on 27 semiconductors to which it gave under 1 eV, HSE06 missed the measured gap by 0.2 eV on average."}}, "run_times": {"this_property": ["HSE06 single point with band energies, 9 runs (5 atoms): from 79 s (90 k-points, bands at 6 k-points) to 3.7 min (140 k-points, bands at 15 k-points) on 16 vCPUs, summing to 21 min.", "HSE06+SOC single point with band energies (5 atoms, 90 k-points, bands at 3 k-points): 7.5 min on 16 vCPUs (AMD EPYC).", "Together these used 7.7 vCPU-hours."]}}